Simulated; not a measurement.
{"formula": "Bi3ScO6", "space_group": "R-3", "property": "point defect", "of": {"defect": "interstitial H"}, "method": {"name": "HSE06 supercell at one k-point, with the atoms held where r²SCAN left them after a search in PBEsol, and corrected for its size", "program": "VASP 6.6.1, with our DFT code for the band gap and the permittivities, and pydefect 0.10.1 for the correction", "known_error": "Hydrogen's levels were 0.09 eV from measured ones on average in eight semiconductors, though in wide gaps it came out deep where a shallow state is also seen."}, "notes": ["Charges from +1 to −1 were calculated, in a supercell of 60 atoms whose images lie 10.2 Å apart. There, at one mean-value k-point, away from Γ, VASP relaxed twelve defect structures with PBEsol, and then, with r²SCAN, the best at each charge that the defect held. A relaxation stops, often at its first step in the second functional, once it is predicted to gain under 4 meV more in the first or 8 meV in the second, and that gain is counted. One that runs out of steps may have up to 50 meV left. The size correction (after Kumagai and Oba) uses a static permittivity of 19 to 36 by axis.", "Only its likeliest places were calculated, so a lower one may have been missed. Only the nearest neighbours are listed, so longer bonds may be left out.", "In such a compound of Bi, HSE06's gap may be too wide as well as too narrow, and the levels' depths err with it.", "The remaining notes are on the crystal's structure and ground state.", "With spin–orbit coupling a gap in r²SCAN is usually too narrow, so it needn't be nearer the real one than the gap without."], "structure": {"cell": {"a": 10.219, "c": 10.647}, "sites": [["Bi", "18f", 0.0488, 0.2577, 0.2023], ["Sc", "3a", 0, 0, 0], ["Sc", "3b", 0, 0, 0.5], ["O", "18f", 0.0213, 0.1723, 0.8767], ["O", "18f", 0.0533, 0.1965, 0.3928]], "relaxed_in": "r²SCAN", "starting_structure": "a calculated one from the Alexandria database"}, "values": {"host_band_gap_eV": 3.46, "stable_charges": [1, -1], "transition_levels": [{"charges": "+1/-1", "above_valence_band_eV": 2.62, "below_conduction_band_eV": 0.84}]}, "ground_state": {"method": "r²SCAN", "program": "our DFT code", "energy_above_hull_meV_per_atom": 59, "magnetic_order": "none"}, "notes_on_the_results": {"notes": ["VASP then ran HSE06 on four of the defect's structures and on the perfect cell, with the atoms held. Those are the states that were stable in r²SCAN or might become so, and the hybrid hasn't tested any other charge. The valence-band top is the perfect cell's highest level, moved by r²SCAN's step from its k-point to the true top, and the gap of 3.5 eV is HSE06's by our DFT code. These values leave out spin–orbit coupling, which narrows the ground state's gap by 0.24 eV.", "As the Fermi level rises through the gap, the defect's charge goes from +1 to −1. (+1/−1) lies 2.62 eV above the valence-band top and 0.84 eV below the conduction-band bottom. It takes more than one electron at once (negative U), and there the charge 0 lies 0.53 eV higher.", "Counting from the valence-band top, the study from r²SCAN's energies, in the same gap, has (+1/−1) at 2.50 eV.", "At a charge of +1, it has 1 O at 0.99 Å. At a charge of −1, it has 1 Bi at 1.88 Å.", "The remaining notes are on the crystal's structure and ground state.", "Without spin–orbit coupling, a wide gap in r²SCAN of an oxide of Bi is typically within about 10% of the measured edge of absorption."]}, "run_times": {"this_property": ["Our DFT code, r²SCAN single point (20 atoms, 54 k-points): 15 s on 4 vCPUs (Intel Xeon 6975P-C).", "Our DFT code, HSE06 single point with band energies (20 atoms, 54 k-points, bands at 1 k-point): 1.8 min on 16 vCPUs (AMD EPYC).", "Our DFT code, r²SCAN single point with band energies (20 atoms, 81 k-points, bands at 4 k-points): 17 s on 4 vCPUs (AMD EPYC).", "Our DFT code, r²SCAN DFPT Γ-point phonons, permittivity and Born charges with their ground state (20 atoms, 54 k-points, further k-points of its own for the field's response): 67 s on 16 vCPUs (AMD EPYC).", "pydefect, finite-size charge corrections, 21 runs: 2 to 4 s each on 4 vCPUs, summing to 60 s.", "Its runs, timed or not, include those on the perfect crystal, and the semilocal search for the defect's structures."]}}